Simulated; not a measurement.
{"formula": "Na6SnI8", "space_group": "Fm-3m", "property": "spin–orbit splittings at the band edges", "method": {"name": "r²SCAN with spin–orbit coupling", "program": "dft", "known_error": "In our tests on 11 semiconductors with no atom heavier than tellurium, r²SCAN's split-off energies were typically 5% under the measured ones (in Carrier and Wei, arXiv:cond-mat/0403409), while its gaps are usually too narrow, and its spin splittings have had only one test against measurement (Sakano et al., arXiv:1205.3005)."}, "notes": ["The bands, and so the gap, were made self-consistent with spin–orbit coupling, with no atom moved.", "The crystal has an inversion, which with time reversal keeps every level twofold, so no band's spins are split.", "The remaining notes are on the crystal's structure and ground state.", "The gap of a halide in r²SCAN+rVV10 is typically 25 to 35% too narrow, by our tests."], "values": {"r²SCAN_gap_without_the_coupling_eV": 2.99, "r²SCAN_gap_with_the_coupling_eV": 2.89, "valence_top_at": "W", "conduction_bottom_at": "L", "valence_spin_splitting_meV": 0, "valence_spin_splitting_coefficient_α_eV_Å": 0, "conduction_spin_splitting_meV": 0, "conduction_spin_splitting_coefficient_α_eV_Å": 0}, "structure": {"cell": {"a": 12.773}, "sites": [["Na", "24d", 0, 0.25, 0.25], ["Sn", "4a", 0, 0, 0], ["I", "8c", 0.25, 0.25, 0.25], ["I", "24e", 0.2499, 0, 0]], "relaxed_in": "r²SCAN+rVV10", "starting_structure": "a calculated one from the Alexandria database"}, "ground_state": {"method": "r²SCAN+rVV10", "program": "dft", "energy_above_hull_meV_per_atom": 2, "magnetic_order": "none"}, "notes_on_the_results": {"notes": ["Without the coupling, neither edge is a threefold level that lies clear of the other bands, so no split-off energy is given."]}, "run_times": {"this_property": ["r²SCAN single point, 2 runs (15 atoms): 10 s (16 k-points) and 17 s (4×4×4 k-mesh) on 4 vCPUs (Intel Xeon).", "r²SCAN single point with band energies, 3 runs (15 atoms, 16 k-points): from 23 s (bands at 15 k-points) to 30 s (bands at 21 k-points) on 4 vCPUs (Intel Xeon), summing to 81 s.", "r²SCAN+SOC single point with band energies (15 atoms, 16 k-points, with a search for the band edges over many further k-points): 21 s on 16 vCPUs (Intel Xeon).", "Together these used 13 vCPU-minutes."]}}